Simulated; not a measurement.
{"formula": "Mg3Pd2Ga2", "space_group": "R-3m", "property": "relaxed structure and formation energy", "method": {"name": "r²SCAN", "program": "dft", "known_error": "On alloys and other crystals with few anions or none in our tests, it missed measured formation enthalpies by 0.05 eV per atom and volumes by 1.5% on average. Its competing phases and elements may have used any of our builds. Put on one zero, their energies agreed within 0.13 meV per atom in nine of ten, but about one magnetic run in fifty ended in another state."}, "notes": ["A learned potential took the relaxation's first steps, and DFT finished it. No distortion of lower symmetry was looked for, except any that an order of spins or orbitals brings, so the crystal may be unstable against one.", "The hull is built from a list of measured and predicted phases of these elements, in the same method. Most of those were relaxed by a learned potential and then loosely by DFT, which in a few left the potential's cell as it was.", "In our tests the cohesive energies of 22 transition metals missed by 0.4 eV per atom on average, and a compound carries its elements' errors in proportion.", "The states at the Fermi level are averaged over about 0.1 eV.", "A label such as Mg1 counts that element's sites, in the structure's order.", "The formation energy is relative to hcp Mg, fcc Pd (ferromagnetic in r²SCAN, unlike the real metal; the moments lower that metal by about 10 meV per Pd atom) and α-Ga."], "structure": {"cell": {"a": 4.413, "c": 21.22}, "sites": [["Mg", "3a", 0, 0, 0], ["Mg", "6c", 0, 0, 0.1335], ["Pd", "6c", 0, 0, 0.2638], ["Ga", "6c", 0, 0, 0.4002]], "relaxed_in": "r²SCAN", "before_relaxation": {"source": "a calculated one from the Alexandria database", "space_group": "R-3m", "cell": {"a": 4.458, "c": 21.279}, "sites": [["Mg", "3a", 0, 0, 0], ["Mg", "6c", 0, 0, 0.1342], ["Pd", "6c", 0, 0, 0.2643], ["Ga", "6c", 0, 0, 0.4005]]}}, "values": {"formation_energy_eV_per_atom": -0.543, "energy_above_hull_meV_per_atom": 1, "cohesive_energy_eV_per_atom": 3.26, "band_gap_eV": 0.0, "states_at_fermi_level_per_eV_per_atom": 0.24, "unenhanced_sommerfeld_coefficient_mJ_per_K2_per_mol_of_atoms": 0.56, "density_g_per_cm3": 5.92, "volume_Å3_per_atom": 17.04, "magnetic_order": "none", "dimensions_of_bonding": 3, "is_polar": false, "nearest_neighbours_Å": {"Pd–Ga": 2.55, "Mg–Pd": 2.77, "Mg–Mg": 2.83}, "neighbours": {"Mg1": "2 Mg at 2.83 Å, 6 Ga at 2.92 Å and 6 Pd at 2.94 Å", "Mg2": "4 Pd (1 at 2.77 and 3 at 2.89 Å), 4 Mg (1 at 2.83 and 3 at 2.91 Å) and 3 Ga at 2.91 Å", "Pd": "4 Ga (3 at 2.55 and 1 at 2.89 Å) and 7 Mg (1 at 2.77, 3 at 2.89 and 3 at 2.94 Å)", "Ga": "4 Pd (3 at 2.55 and 1 at 2.89 Å) and 6 Mg (3 at 2.91 and 3 at 2.92 Å)"}, "shortest_distances_of_other_pairs_Å": {"Ga–Ga": 3.81, "Pd–Pd": 3.9}, "lowest_mixture_of_other_formulas": [{"formula": "Mg2PdGa", "space_group": "P6_3/mmc", "share_of_atoms": 0.381, "formation_energy_eV_per_atom": -0.504, "structure_is_from": "OQMD"}, {"formula": "Mg2Pd2Ga3", "space_group": "C2/m", "share_of_atoms": 0.333, "formation_energy_eV_per_atom": -0.54, "structure_is_from": "Alexandria"}, {"formula": "Mg3Pd2Ga", "space_group": "Fd-3m", "share_of_atoms": 0.286, "formation_energy_eV_per_atom": -0.602, "structure_is_by_analogy": true}], "energy_above_that_mixture_meV_per_atom": 1}, "notes_on_the_results": {"notes": ["Another structure of this formula, one built by analogy with a form of Ca₃Pd₂Ga₂, in space group Pbcm, lies 1 meV per atom above the crystal, which counts as a tie, and its volume is about 5% larger.", "No moments survive from a start with parallel spins."]}, "run_times": {"relaxation_and_ground_state": ["The learned potential PET-MAD, first guess at the structure, which DFT may not use (7 atoms): 14 s on 4 vCPUs (AMD EPYC).", "r²SCAN single point, 4 runs (7 atoms): from 6 s (256 k-points, light settings) to 14 s (864 k-points) on 4 vCPUs (AMD EPYC), summing to 38 s.", "r²SCAN relaxation (7 atoms, 392 k-points, 6 steps): 13 s on 4 vCPUs (AMD EPYC).", "r²SCAN single point with band energies (7 atoms, 392 k-points, bands at 213 k-points): 20 s on 4 vCPUs (AMD EPYC).", "Together these used 5.7 vCPU-minutes."]}}